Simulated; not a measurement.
{"formula": "RuPSe", "space_group": "P2_1/c", "property": "point defect", "of": {"defect": "Se vacancy"}, "method": {"name": "HSE06 supercell at one k-point, with the atoms held where r²SCAN left them after a search in PBEsol, and corrected for its size", "program": "VASP 6.6.1, with our DFT code for the band gap and the permittivities, and pydefect 0.10.1 for the correction", "known_error": "Seven anion vacancies' levels were 0.5 eV from measured ones on average."}, "notes": ["Charges from +4 to −2 were calculated, in a supercell of 72 atoms whose images lie 11.2 Å apart. There, at one mean-value k-point, away from Γ, VASP relaxed 18 defect structures with PBEsol, and then, with r²SCAN, the best at each charge that the defect held. A relaxation stops, often at its first step in the second functional, once it is predicted to gain under 4 meV more in the first or 8 meV in the second, and that gain is counted. One that runs out of steps may have up to 50 meV left. The size correction (after Kumagai and Oba) uses a static permittivity of 26 to 27 by axis.", "VASP then ran HSE06 on six of the defect's structures and on the perfect cell, with the atoms held. Those are the states that were stable in r²SCAN or might become so, and the hybrid hasn't tested any other charge. The valence-band top is the perfect cell's highest level, moved by r²SCAN's step from its k-point to the true top, and the gap of 0.8 eV is HSE06's by our DFT code."], "caution": "Some of these results are doubtful; see the notes after them.", "structure": {"cell": {"a": 5.937, "b": 5.948, "c": 6.016, "beta": 112.01}, "sites": [["Ru", "4e", 0.2355, 0.0098, 0.2102], ["P", "4e", 0.3553, 0.1282, 0.6203], ["Se", "4e", 0.1657, 0.6234, 0.308]], "relaxed_in": "r²SCAN", "starting_structure": "a calculated one from the Materials Project"}, "values": {"host_band_gap_eV": 0.82, "stable_charges": null, "transition_levels": [{"charges": "+1/0", "above_valence_band_eV": 0.36, "below_conduction_band_eV": 0.46}]}, "ground_state": {"method": "r²SCAN", "program": "our DFT code", "energy_above_hull_meV_per_atom": 157, "magnetic_order": "none"}, "notes_on_the_results": {"notes": ["At a charge of +2 it was run only without spin, between two states that have spin. So a lower state there may have been missed, and the level that skips it isn't settled.", "A charge of +3 or −1 isn't counted, since its last carriers are probably the band's own, which only so small a cell holds near the defect.", "A carrier is widely spread in the hybrid. In so small a cell its exchange with itself and the size correction then make its level too deep, so that isn't settled.", "As the Fermi level rises through the gap, the defect's charge seems to go from +3 to +1, then 0, then −1. (+3/+1) isn't settled, and came out 0.15 eV above the valence-band top and 0.67 eV below the conduction-band bottom. It takes more than one electron at once, but there the charge +2 lies 0.00 eV higher, so near that a negative U isn't shown. (+1/0) lies 0.36 eV above the valence-band top and 0.46 eV below the conduction-band bottom. (0/−1) isn't settled, and came out 0.75 eV above the valence-band top and 0.07 eV below the conduction-band bottom.", "Counting from the valence-band top, the study from r²SCAN's energies, in the same gap, has (+2/+1) at 0.32 eV; (+1/0) at 0.47 eV.", "At a charge of 0, its nearest P (at first 2.40 Å away) moves about 0.2 Å outwards, and its 3 nearest Ru (at first 2.44 Å away) move about 0.15 Å outwards. At a charge of −1, with one unpaired electron, its nearest P (at first 2.40 Å away) moves about 0.2 Å outwards, and its 3 nearest Ru (at first 2.44 Å away) move about 0.15 Å outwards. At a charge of +1, with one unpaired electron and 81% of the atoms' spin on four Ru, its nearest P (at first 2.40 Å away) moves about 0.2 Å outwards, and its 3 nearest Ru (at first 2.44 Å away) move about 0.2 Å outwards. At a charge of +3, with one unpaired electron and 41% of the atoms' spin on one Ru, its nearest P (at first 2.40 Å away) moves about 0.2 Å outwards, and its 3 nearest Ru (at first 2.44 Å away) move by 0.1 to 0.4 Å outwards.", "At a charge of −1 a carrier has a wide orbital, which in so small a cell gains up to 0.11 eV too much by exchange with itself, so it may be bound that much less.", "That near the valence-band top, and at so high a charge, (+3/+1) may not lie in the gap at all, given the error of the correction for the cell's size.", "The remaining notes are on the crystal's structure and ground state.", "The crystal lies 157 meV per atom above another structure of this formula, one from our own calculations in space group P2_1/c too but with its atoms arranged differently.", "In r²SCAN, a gap as narrow as this crystal's is often half the real one, or less."]}, "run_times": {"this_property": ["Our DFT code, r²SCAN single point (12 atoms, 48 k-points): 6 s on 4 vCPUs (Intel Xeon 6975P-C).", "Our DFT code, HSE06 single point with band energies (12 atoms, 80 k-points, bands at 3 k-points): 2.1 min on 16 vCPUs (AMD EPYC).", "Our DFT code, HSE06 single point (12 atoms, 80 k-points): 64 s on 16 vCPUs (AMD EPYC).", "Our DFT code, r²SCAN single point with band energies (12 atoms, 96 k-points, bands at 4 k-points): 13 s on 4 vCPUs (AMD EPYC).", "Our DFT code, r²SCAN DFPT Γ-point phonons, permittivity and Born charges with their ground state (12 atoms, 120 k-points, further k-points of its own for the field's response): 1.9 min on 16 vCPUs (AMD EPYC).", "pydefect, finite-size charge corrections, 26 runs: 2 to 3 s each on 4 vCPUs (AMD EPYC), summing to 56 s.", "Its runs, timed or not, include those on the perfect crystal, and the semilocal search for the defect's structures."]}}